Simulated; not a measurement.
{"formula": "Fr3AuCl2", "space_group": "Immm", "property": "spin–orbit splittings at the band edges", "method": {"name": "r²SCAN with spin–orbit coupling", "program": "dft", "known_error": "In our tests on 11 semiconductors with no atom heavier than tellurium, r²SCAN's split-off energies were typically 5% under the measured ones (in Carrier and Wei, arXiv:cond-mat/0403409), while its gaps are usually too narrow, and its spin splittings have had only one test against measurement (Sakano et al., arXiv:1205.3005)."}, "notes": ["The bands, and so the gap, were made self-consistent with spin–orbit coupling, with no atom moved.", "The crystal has an inversion, which with time reversal keeps every level twofold, so no band's spins are split.", "Coordinates of k are in the reciprocal axes of the conventional cell.", "The remaining notes are on the crystal's structure and ground state.", "Nearly all the compounds of Fr from which the hull is built are copies of like elements' compounds, so a missing competing phase is likelier than usual.", "In our tests on compounds of Rh, Ir, Pd, Pt or Au with oxygen or a halogen, the gap in r²SCAN+rVV10 was typically 30 to 50% narrower than HSE06's, which may itself be too wide.", "With spin–orbit coupling a gap in r²SCAN+rVV10 is usually too narrow, so it needn't be nearer the real one than the gap without."], "values": {"r²SCAN_gap_without_the_coupling_eV": 3.23, "r²SCAN_gap_with_the_coupling_eV": 3.12, "valence_top_at": "zone-boundary point k = (0.5, 0.5, 0)", "conduction_bottom_at": "zone-boundary point k = (0, 0.5, 0.5)", "valence_spin_splitting_meV": 0, "valence_spin_splitting_coefficient_α_eV_Å": 0, "conduction_spin_splitting_meV": 0, "conduction_spin_splitting_coefficient_α_eV_Å": 0}, "structure": {"cell": {"a": 5.016, "b": 7.105, "c": 15.156}, "sites": [["Fr", "2a", 0, 0, 0], ["Fr", "4i", 0, 0, 0.3278], ["Au", "2d", 0.5, 0, 0.5], ["Cl", "4j", 0.5, 0, 0.1651]], "relaxed_in": "r²SCAN+rVV10", "starting_structure": "a guess, made by putting other elements into another crystal's structure, with its cell estimated from like compounds, by learned potentials and a fit to DFT's volumes"}, "ground_state": {"method": "r²SCAN+rVV10", "program": "dft", "energy_above_hull_meV_per_atom": 70, "magnetic_order": "none"}, "notes_on_the_results": {"notes": ["Without the coupling, neither edge is a threefold level that lies clear of the other bands, so no split-off energy is given."]}, "run_times": {"this_property": ["r²SCAN single point, 2 runs (6 atoms): 12 s (48 k-points) and 25 s (144 k-points) on 4 vCPUs (Intel Xeon).", "r²SCAN single point with band energies, 2 runs (6 atoms, 48 k-points): 15 s (bands at 10 k-points) and 25 s (bands at 43 k-points) on 4 vCPUs (Intel Xeon).", "r²SCAN+SOC single point with band energies (6 atoms, 48 k-points, with a search for the band edges over many further k-points): 2.8 min on 16 vCPUs (Intel Xeon).", "Together these used 49 vCPU-minutes."]}}